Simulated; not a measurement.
{"formula": "Cs2PdI2Br4", "space_group": "I4/mmm", "property": "spin–orbit splittings at the band edges", "method": {"name": "r²SCAN with spin–orbit coupling", "program": "dft", "known_error": "In our tests on 11 semiconductors with no atom heavier than tellurium, r²SCAN's split-off energies were typically 5% under the measured ones (in Carrier and Wei, arXiv:cond-mat/0403409), while its gaps are usually too narrow, and its spin splittings have had only one test against measurement (Sakano et al., arXiv:1205.3005)."}, "notes": ["The bands, and so the gap, were made self-consistent with spin–orbit coupling, with no atom moved.", "The crystal has an inversion, which with time reversal keeps every level twofold, so no band's spins are split.", "Coordinates of k are in the reciprocal axes of the conventional cell.", "The remaining notes are on the crystal's structure and ground state.", "With spin–orbit coupling a gap in r²SCAN+rVV10 is usually too narrow, so it needn't be nearer the real one than the gap without."], "caution": "The crystal's structure or ground state is in some doubt; see the notes after the results.", "structure": {"cell": {"a": 8.414, "c": 8.889}, "sites": [["Cs", "4d", 0, 0.5, 0.25], ["Pd", "2a", 0, 0, 0], ["I", "4e", 0, 0, 0.3382], ["Br", "8h", 0.2066, 0.2066, 0]], "relaxed_in": "r²SCAN+rVV10", "starting_structure": "a measured one from the Crystallography Open Database"}, "values": {"r²SCAN_gap_without_the_coupling_eV": 0.65, "r²SCAN_gap_with_the_coupling_eV": 0.44, "valence_top_at": "Γ", "conduction_bottom_at": "zone-boundary point k = (0, 0, 1)", "valence_spin_splitting_meV": 0, "valence_spin_splitting_coefficient_α_eV_Å": 0, "conduction_spin_splitting_meV": 0, "conduction_spin_splitting_coefficient_α_eV_Å": 0}, "ground_state": {"method": "r²SCAN+rVV10", "program": "dft", "energy_above_hull_meV_per_atom": 0, "magnetic_order": "none"}, "notes_on_the_results": {"notes": ["Without the coupling, the valence edge at Γ has three levels within 235 meV. With it, the second pair of levels there lies 251 meV lower than the first, and the third 659 meV lower. The closest fit to one threefold level has a split-off energy of 497 meV. That doesn't count as a value, since the fit misses one of the levels by 63 meV.", "Without the coupling, the conduction edge isn't a threefold level that lies clear of the other bands, so it gets no split-off energy.", "The remaining notes are on the crystal's structure and ground state.", "In our tests on compounds of Rh, Ir, Pd, Pt or Au with oxygen or a halogen, so narrow a gap in r²SCAN+rVV10 was typically 45 to 65% narrower than HSE06's, which may itself be too wide."]}, "run_times": {"this_property": ["r²SCAN single point, 2 runs (9 atoms): 5 s (3×3×3 k-mesh) and 8 s (5×5×5 k-mesh) on 4 vCPUs (AMD EPYC).", "r²SCAN single point with band energies, 2 runs (9 atoms, 72 k-points): 9 s (bands at 10 k-points) and 20 s (bands at 57 k-points) on 4 vCPUs (AMD EPYC).", "r²SCAN+SOC single point with band energies (9 atoms, 75 k-points, with a search for the band edges over many further k-points): 11 s on 16 vCPUs (AMD EPYC).", "Together these used 5.7 vCPU-minutes."]}}